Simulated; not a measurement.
{"formula": "C2H6O2S", "space_group": "Cmcm", "property": "refractive index and optical absorption", "method": {"name": "r²SCAN+rVV10 by independent particles, moved to HSE06's gap, without excitons, local fields, phonons or spin–orbit coupling", "program": "dft", "known_error": "In our tests on three crystals of molecules or rare-gas atoms the refractive index was 6 to 9% too high, partly because their relaxed cells are denser than the measured ones."}, "notes": ["The onsets rest on HSE06's gap, which is too narrow in such crystals, and leave out excitons, which lower a real edge and so take back much of that error, or reverse it. In our two tests, that gap lay 0.3 and 0.4 eV above the measured edge of absorption.", "The remaining notes are on the crystal's structure and ground state.", "In a crystal of molecules, the gap in r²SCAN+rVV10 was typically 35 to 45% narrower than by G₀W₀ in our tests."], "values": {"refractive_index_at_long_wavelengths": 1.59, "electronic_permittivity": 2.54, "refractive_index_at_589_nm": 1.61, "refractive_index_at_589_nm_by_polarisation": {"along a": 1.62, "along b": 1.61, "along c": 1.59}, "birefringence_at_long_wavelengths": 0.038, "birefringence_at_589_nm": 0.039, "abbe_number": 70, "onset_of_direct_absorption_at_1_per_μm_eV": 8.07, "onset_above_band_gap_eV": 0.08, "onset_of_direct_absorption_at_10_per_μm_eV": 8.59, "direct_absorption_at_589_nm_per_μm": 0, "efficiency_of_an_ideal_solar_cell_0.5_μm_thick_by_direct_absorption_percent": 0.0}, "structure": {"cell": {"a": 7.036, "b": 7.903, "c": 7.06}, "sites": [["C", "8f", 0, 0.2172, 0.0541], ["H", "8f", 0, 0.2963, 0.5725], ["H", "16h", 0.1275, 0.1394, 0.0607], ["O", "8g", 0.1756, 0.4519, 0.25], ["S", "4c", 0, 0.3548, 0.25]], "relaxed_in": "r²SCAN+rVV10", "starting_structure": "a measured one, of the deuterated compound, from the Crystallography Open Database"}, "ground_state": {"method": "r²SCAN+rVV10", "program": "dft", "energy_above_hull_meV_per_atom": 149, "magnetic_order": "none"}, "notes_on_the_results": {"notes": ["Every transition is moved up by 1.14 eV, which makes the least direct gap 7.99 eV, as in HSE06. That is also its band gap.", "The transition across r²SCAN+rVV10's least direct gap, at Γ, is allowed: its Kane energy 2|p|²/m is 1.61 eV, as a mean over polarisations (0.00 along a, 0.00 along b and 4.8 along c).", "Some polarisation reaches 1 per μm at 8.00 eV, and at 8.51 eV all of them do, a spread of 0.51 eV. By axis, it is first reached at 8.50 eV along a, 8.51 eV along b and 8.00 eV along c.", "Up to 15 eV, the mean ε₂, smoothed by 0.1 eV, has peaks of 3.2 at 10.5 eV and 4.0 at 11.9 eV."]}, "run_times": {"this_property": ["HSE06 single point with band energies (22 atoms, 32 k-points, bands at 1 k-point): 7 s on 16 vCPUs (AMD EPYC).", "r²SCAN+rVV10 single point with independent-particle optics (22 atoms, 96 k-points, 48-point k-mesh for the optics, 89 bands, k·p interpolation between the k-points): 30 s on 4 vCPUs (AMD EPYC).", "r²SCAN+rVV10 single point with independent-particle optics (22 atoms, 96 k-points, 1 k-point for the optics, 40 empty bands): 11 s on 4 vCPUs (AMD EPYC).", "Together these used 4.6 vCPU-minutes."]}}